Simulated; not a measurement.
{"formula": "AgTiF6", "space_group": "P-1", "property": "lattice thermal conductivity", "of": {"temperature_K": 600}, "method": {"name": "the phonons' Boltzmann equation with three-phonon, four-phonon and isotope scattering but none by spins, and wave-like tunnelling between branches, on forces from r²SCAN", "program": "The DFT code, phono3py 4.13 and FourPhonon 1.3, with our own scripts for the force constants", "known_error": "In our tests near 300 K, some in PBEsol, crystals that were too anharmonic for this method or had imaginary modes came out at 0.3 to 4 times the measured value."}, "notes": ["The forces are those of the antiferromagnetic state that was calculated, at 0 K. Heat that the spins carry is left out, and so is their scattering of phonons. That scattering would lower the lattice's part, above all where the spins are disordered. In our test at 300 K, MnF₂, MnO and MnTe, and NiO and Fe₂O₃ with a U, came out at 0.7 to 1.4 times their measured conductivities, but Cr₂O₃ at 3.4 times.", "An element's sites are numbered in the order in which the structure lists them.", "Wavevectors q are in the reciprocal axes of the conventional cell.", "The remaining notes are on the crystal's structure and ground state.", "r²SCAN can choose the wrong magnetic order, or give one to a crystal that really has none."], "caution": "Some of these results are doubtful; see the notes after them.", "values": {"conductivity_W_per_m_K": null}, "structure": {"cell": {"a": 5.07, "b": 5.2, "c": 5.788, "alpha": 93.59, "beta": 116.8, "gamma": 119.23}, "sites": [["Ag", "1a", 0, 0, 0], ["Ti", "1g", 0, 0.5, 0.5], ["F", "2i", 0.1271, 0.3988, 0.2635], ["F", "2i", 0.1506, 0.2946, 0.7118], ["F", "2i", 0.474, 0.8818, 0.7291]], "relaxed_in": "r²SCAN", "starting_structure": "a measured one from the Crystallography Open Database"}, "ground_state": {"method": "r²SCAN", "program": "dft", "energy_above_hull_meV_per_atom": 0, "magnetic_order": "antiferromagnetic"}, "notes_on_the_results": {"notes": ["The conductivity isn't settled, since in displacements as large as thermal motion's at 600 K the cubic forces are 30.9% of the harmonic ones, and we trust force constants of the lattice at rest only up to 30%. The fitted force constants give no imaginary phonon.", "Its phonons' widths are on average 16.6% of their frequencies, counting none as over 100%, where we trust this perturbation theory only up to 8%. Without four-phonon scattering, whose calculated rates are unsure once they are so high, the mean width would be 10.1%. The solution itself came to 1.30 W/(m K), as a mean over directions. That and the figures below may be far off, and count as no values. In our tests, crystals that were too anharmonic mostly came out at 0.4 to 0.9 times their measured conductivities, but CuI at 4 times. The force constants were fitted to the forces in 86 randomly displaced supercells, with Born charges found by perturbation theory with PBEsol+U, on the crystal as relaxed in that, with a U of 5 eV on Ag.", "By direction, the solution came to 1.36 W/(m K) along a, 1.20 along b and 1.27 along c, and its principal values are 0.94, 1.37 and 1.59. The lowest lies 44° from the normal to a and c.", "The heat capacity is 2.85 MJ/(m³ K). In displacements as large as classical thermal motion's, the cubic forces are 31% of the harmonic ones. The strongest bonds set that figure, which says little of a loosely held atom. Over all the modes, most of which carry little heat, the phonons' widths are on average 16.6% of their frequencies, and would be 10.1% without four-phonon scattering. Four-phonon collisions make 41% of the scattering of those that carry the heat.", "Half of the heat is carried by phonons below 50 cm⁻¹, and nine tenths below 541, in a spectrum that reaches 721. Half is carried by free paths of over 1.7 nm, in modes that hold 2.6% of the heat capacity. Half is carried by phonons that are faster than 2.4 km/s, and half by those that live longer than 0.76 ps. These medians follow whichever modes still carry the heat, so more scattering can raise them.", "By frequency, in steps of 100 cm⁻¹ from zero, the shares of the heat are 69, 9, 3, 5, 3 and 7%, with 4% above 600. By branch, counted from the lowest at each wavevector, the first 6 carry 25, 25, 15, 3, 2 and 1%, and the other 18 together 29%.", "These are the 8 modes with the largest shares of the heat on this mesh of 1,331 wavevectors, each with its number of equivalent wavevectors, its frequency, speed and lifetime, and their joint share: branch 2 at q = (1/11, −1/11, 0), ×2, 21 cm⁻¹, 4.0 km/s, 6.0 ps, 1.5%; branch 1 at q = (0, 1/11, 0), ×2, 17 cm⁻¹, 3.4 km/s, 7.4 ps, 1.3%; branch 2 at q = (0, 1/11, −1/11), ×2, 10 cm⁻¹, 2.3 km/s, 17 ps, 1.3%; branch 3 at q = (0, 0, 1/11), ×2, 24 cm⁻¹, 3.9 km/s, 5.7 ps, 1.3%; branch 3 at q = (0, 1/11, 0), ×2, 23 cm⁻¹, 4.3 km/s, 3.8 ps, 1.1%; branch 3 at q = (1/11, −1/11, 0), ×2, 23 cm⁻¹, 3.8 km/s, 4.6 ps, 1.1%; branch 1 at q = (1/11, −1/11, 0), ×2, 10 cm⁻¹, 3.3 km/s, 5.9 ps, 1.0%; branch 2 at q = (0, 0, 1/11), ×2, 18 cm⁻¹, 3.2 km/s, 6.2 ps, 0.9%. The modes nearest Γ also stand for the longer waves that the mesh misses, so their shares, and those of the lowest frequencies, depend on the mesh. The four-phonon rates are sampled at random, so the lifetime and share of a mode that is scattered mostly that way can be far off.", "It would be 44% higher without four-phonon scattering, the same with one isotope of each element, and 1% lower by relaxation times, which treat every collision as resisting the flow. Tunnelling between modes gives 48% of it, or 0.62 W/(m K), which is left out of the shares of the heat above. Our own correction for the longest sound waves, which phono3py's mesh samples poorly, gives 5% of the conductivity. In grains of 100 nm, whose walls scatter every phonon, it is 1.26 W/(m K), or 97% as much. Of the heat in those grains, tunnelling aside, half is carried below 53 cm⁻¹ and nine tenths below 547, and the lowest three branches carry 64%. With the bulk crystal's tunnelling, the conductivity within such a grain is 1.32 W/(m K) along a, 1.16 along b and 1.23 along c. Tunnelling isn't calculated again for the mean values without four-phonon scattering, with one isotope of each element and in grains, but is held at 0.62 W/(m K).", "By the fitted force constants, the lowest optical mode at Γ is 89 cm⁻¹, with 100% of its kinetic energy on F (48% on F1 and 28% on F3); and the lowest mode of the waves that double the cell, at q = (0, 1/2, 1/2), is 30 cm⁻¹, with 51% of its kinetic energy on Ag, 31% on F (16% on F1 and 13% on F3) and 18% on Ti. Under 40 cm⁻¹ the fit can be off by tens of cm⁻¹, and can hide a weak instability.", "At 600 K its phonons are strongly damped. Heat then also shifts their frequencies, which is left out, and can change the value by a third or more.", "A separate calculation of its harmonic spectrum, by frozen waves, found no imaginary mode at its own wavevectors.", "The remaining notes are on the crystal's structure and ground state.", "Without a U, the gap in r²SCAN of a compound with moments on an open d shell can be several times too narrow."]}, "run_times": {"this_property": ["Drawing of randomly displaced supercells: 2 s on 4 vCPUs (Intel Xeon).", "r²SCAN single point, 90 runs (spin-polarised): from 13 s (48 atoms, 2×2×2 k-mesh) to 80 s (80 atoms, 18 k-points) on 16 vCPUs (AMD EPYC), summing to 53 min.", "PBEsol+U single point, 4 runs (16 atoms, spin-polarised): from 9 s (24 k-points, light settings) to 15 s (48 k-points) on 4 vCPUs (AMD EPYC), summing to 49 s.", "PBEsol+U single point (16 atoms, 168 k-points, spin-polarised): 15 s on 16 vCPUs (AMD EPYC).", "PBEsol+U search for the lowest filling of the orbitals, 2 runs (16 atoms, 18 k-points, spin-polarised, light settings): 10 to 13 s each on 4 vCPUs (AMD EPYC).", "PBEsol+U relaxation (16 atoms, 48 k-points, spin-polarised, 8 steps): 17 s on 16 vCPUs (AMD EPYC).", "PBEsol+U single point with band energies, 3 runs (16 atoms, 168 k-points, spin-polarised): from 14 s (bands at 30 k-points) to 21 s (bands at 145 k-points) on 16 vCPUs (AMD EPYC), summing to 54 s.", "PBEsol+U DFPT permittivity and Born charges with their ground state (16 atoms, 75 k-points, 144-point k-mesh for the field's response in a reduced basis, spin-polarised): 3.1 min on 16 vCPUs (AMD EPYC).", "phono3py and FourPhonon, phonon Boltzmann transport with three-phonon scattering and randomly sampled four-phonon processes, after a fit of force constants to given forces (8 atoms, 1,331 three-phonon q-points): 8.9 min on 16 vCPUs (AMD EPYC).", "Together these used 18 vCPU-hours."]}}